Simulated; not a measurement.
{"formula": "Na8CeSi6O18", "space_group": "R-3m", "property": "large polarons", "method": {"name": "r²SCAN, by Fröhlich's model and Feynman's solution of it, from the band masses, the Born charges and the vibrations at Γ", "program": "dft", "known_error": "In our tests on six simple semiconductors and halides, the electrons' coupling lay within 20% of the value that follows from measurements in five (listed by Devreese, arXiv:cond-mat/0004497) and was half of it in CuCl (whose measured phonon we took from memory), and holes, edges of d or f bands and compounds of Pb, Bi or Po weren't tested."}, "notes": ["The remaining notes are on the crystal's structure and ground state.", "The gap in r²SCAN is typically 20 to 30% too narrow, by our tests."], "structure": {"cell": {"a": 10.471, "c": 13.319}, "sites": [["Na", "6c", 0, 0, 0.2512], ["Na", "9d", 0.5, 0, 0.5], ["Na", "9e", 0.5, 0, 0], ["Ce", "3a", 0, 0, 0], ["Si", "18h", 0.1497, 0.8503, 0.5666], ["O", "18g", 0.2511, 0, 0.5], ["O", "18h", 0.0943, 0.9057, 0.1075], ["O", "18h", 0.1141, 0.8859, 0.675]], "relaxed_in": "r²SCAN", "starting_structure": "a measured one from the Crystallography Open Database"}, "values": {"electron_frohlich_coupling": null, "electron_polaron_binding_meV": null, "electron_polaron_mass_m_e": null, "hole_frohlich_coupling": null, "hole_polaron_binding_meV": null, "hole_polaron_mass_m_e": null, "mean_longitudinal_polar_phonon_meV": null}, "ground_state": {"method": "r²SCAN", "program": "dft", "energy_above_hull_meV_per_atom": 12, "magnetic_order": "none"}, "notes_on_the_results": {"notes": ["A vibration at Γ is imaginary, at 54i cm⁻¹, so the crystal would distort. That vibration's kinetic energy is 96% O. The model can't be solved with that vibration. ε∞, which doesn't depend on the vibrations, is 2.69."]}, "run_times": {"this_property": ["r²SCAN DFPT Γ-point phonons, permittivity and Born charges with their ground state (33 atoms, 50 k-points, 72-point k-mesh for the field's response in a reduced basis): 21 min on 16 vCPUs (AMD EPYC).", "r²SCAN single point with band energies, 2 runs (33 atoms, 3×3×3 k-mesh, bands at 56 k-points): 17 to 18 s each on 16 vCPUs (AMD EPYC).", "Together these used 5.7 vCPU-hours."]}}